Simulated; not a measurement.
{"formula": "Ba3TiAs3", "space_group": "Cmce", "property": "magnetic ground state among collinear orders", "method": {"name": "r²SCAN+rVV10", "program": "dft", "known_error": "On metals with no moment on V to Ni or in an f shell in our tests, it told rightly whether a magnet has a net moment or is an antiferromagnet in 4 of 7, gave moments to 7 of 18 that have no magnetic order, and made weak magnets' moments several times too large. Its competing phases and elements may have used any of our builds. Put on one zero, their energies agreed within 0.13 meV per atom in nine of ten, but about one magnetic run in fifty ended in another state."}, "notes": ["The moments are spins alone, and a site's is that within a sphere whose radius is about 0.4 of its atom's shortest bond.", "A label such as Ba2 counts that element's sites, in the structure's order.", "The polarisation is averaged over about 0.1 eV.", "r²SCAN+rVV10 can give a metal moments that are too large, or that the real one lacks, and can choose the wrong order."], "caution": "Some of these results are doubtful; see the notes after them.", "values": {"magnetic_order": "ferromagnetic", "kind_of_order_is_decided_in_this_method": false, "net_moment_μB_per_formula_unit": 0.93, "magnetisation_T": 0.047, "site_moments_μB": {"Ba2": 0.04, "Ti": 0.57, "As1": -0.03}, "spin_polarisation_at_fermi_level_percent": 43, "list_of_orders": [{"order": "parallel spins", "energy_meV_per_magnetic_atom": 0}, {"order": "spins opposed in none of the Ti–Ti pairs at 6.96 Å, none at 7.47 Å and half at 7.52 Å", "energy_meV_per_magnetic_atom": 10.6}, {"order": "spins opposed in all of the Ti–Ti pairs at 6.96 Å, half at 7.47 Å and half at 7.52 Å", "energy_meV_per_magnetic_atom": 11.3}, {"order": "spins opposed in none of the Ti–Ti pairs at 6.96 Å, all at 7.47 Å and half at 7.52 Å (0.4 μB on Ti)", "energy_meV_per_magnetic_atom": 14.5}]}, "structure": {"cell": {"a": 19.784, "b": 6.961, "c": 13.321}, "sites": [["Ba", "8f", 0, 0.1579, 0.1604], ["Ba", "16g", 0.177, 0.1821, 0.8671], ["Ti", "8d", 0.4171, 0, 0], ["As", "8f", 0, 0.2115, 0.4074], ["As", "16g", 0.1556, 0.1866, 0.6184]], "relaxed_in": "r²SCAN+rVV10", "starting_structure": "a calculated one from the Alexandria database"}, "ground_state": {"method": "r²SCAN+rVV10", "program": "dft", "energy_above_hull_meV_per_atom": 35}, "notes_on_the_results": {"notes": ["By their coarse meshes of k-points, the list's energies can be several meV off.", "The magnetic order is undecided, since the lowest states are too close to rank with confidence. One of them has no moments, and the values are for another.", "This is the lowest state found from 16 collinear starts. The list's distances and energies, per Ti, are from rougher runs with fewer k-points, on the structure relaxed from parallel spins. With the two compared states relaxed and with the full k-points, the best other state, which has no moments, lies 2.5 meV per Ti higher. The list leaves out further states, from +14.6 up.", "The minority spin has a gap of 1.25 eV, with the Fermi level within 0.05 eV of its upper edge."]}}